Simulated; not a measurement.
{"material": "amorphous SiO₂/largely crystalline HfO₂ with an oxide layer of 50% Nb and 50% Sc", "family": "dipole layers between amorphous silica and largely crystalline hafnia", "design": {"dopant": "Sc", "codopant": "Nb", "share": 50}, "added_cations_1e14_per_cm2": {"Nb": 3.63, "Sc": 3.63}, "method": "Learned potentials made this structure. NEP89 quenched the two films, and PET-MAD relaxed them, and then, with every mass set to 25 u, melted the middle of the stack at 5000 K, held it at 3200 K for 4.5 ps, cooled it to 1400 K in 9 ps and then to 100 K, and relaxed it. r²SCAN at 500 eV (PAW, Γ point, dipole correction) then relaxed it for up to 12 steps, towards 0.12 eV/Å. Atoms tagged 0 stayed where the potentials put them, and those tagged 2 moved as one body. The undoped stacks' and crystalline oxides' values were calculated beforehand in the DFT code, with the same PAW files. A threshold shift is the vacuum step of a blank, which is the same stack with a layer of HfO₂, less this stack's.", "check_against_measurements": "This method missed its check: for six elements, differences between mean shifts were 0.32 V off, where 0.25 was allowed and predicting no change gives 0.44. That supports a large change's direction, and not its size. The other quantities are unchecked. No measured shift was compared for Nb. Measured with Sc alone, in other stacks: −0.05 V for a whole film of its oxide, with fixed charge taken out (Adachi et al., ECS Transactions 11(4), 157, 2007).", "limits": "There is no silicon channel, gate metal or fixed charge, and the layer was put at the interface by hand. The potentials have no explicit long-range electrostatics. PET-MAD's energies favour large dipoles more than r²SCAN's do, so it probably exaggerates differences between layers. The slab's free faces can set its gap. The melt's height is fixed by an assumed volume for each oxide, which the added thickness mostly repeats.", "note": "This is one small glass. Its step scatters from glass to glass by 0.6 to 1.2 V, depending on the layer, so only the mean of many is a prediction. A state's shares are as the DFT code divides it among the atoms, and another division would give other shares.", "zero_of_the_shifts": "The blank only adds HfO₂ to HfO₂, which should shift nothing, yet its vacuum step lies 0.26 ± 0.05 V from that of the stack with no layer, for an unknown cause. So the zero of these shifts is unsure by about that much, and those from the blank were mostly more negative than the measured ones. This layer's mean shift is negative from the blank and positive from the stack with no layer, so the calculation doesn't show which way it moves a threshold.", "threshold_shift_of_all_cells_V": {"mean": -0.1, "standard_error": 0.065, "cells": 128, "mean_from_the_stack_with_no_layer": 0.164}, "r2SCAN": {"vacuum_step_hafnia_less_silica_eV": -1.476, "slab_gap_eV": 3.582, "highest_filled_state_shares": {"Si": 0.0, "O": 0.94, "Hf": 0.04, "Nb": 0.01, "Sc": 0.01}, "lowest_empty_state_shares": {"Si": 0.0, "O": 0.33, "Hf": 0.07, "Nb": 0.59, "Sc": 0.0}, "threshold_shift_V": -0.39, "largest_force_left_eV_per_angstrom": 0.058, "dopants": {"Nb": {"effective_coordination_number": 4.41, "oxygen_bond_angstrom": 1.909, "share_of_its_oxygens_on_Si": 0.22, "share_of_its_oxygens_on_Hf": 0.61}, "Sc": {"effective_coordination_number": 5.05, "oxygen_bond_angstrom": 2.085, "share_of_its_oxygens_on_Si": 0.43, "share_of_its_oxygens_on_Hf": 0.67}}, "Si_O_Si_bridges": 42, "oxygens_on_one_Si": 12, "O_O_bonds": 0}, "structure_from_the_learned_potentials": {"cell_angstrom": [10.5, 10.5, 29.0], "elements": "Si O O O O Si O Si O O O O O O O O Si O O O O Si Si O Si Si Si Si O O O O O O O O O Si O O O Si Si O O O Si O Si Si Si Si O O Si O O O O O O O Si Si O O Si Si O Si O O O O O O O Hf O O O O O O Hf Hf Hf Hf Hf Hf Hf O O Hf Hf Hf Hf Hf Hf Hf Hf Hf Hf O O O O O Hf O O O Hf O O Hf O O O O O O O O O O O O O Hf O O Hf O O O O O Hf O O O O O O O O Nb Nb O Sc O O Nb Sc O O O Nb O O O O O O Sc Sc O", "tags": "000001100110010111111111100010001000000110111110011101001001010011111110221112121112121112222121111112212212211121221112221222122211222211122112111111111111111111111111", "positions_angstrom": [[9.438, 1.567, 7.21], [3.667, 6.087, 7.369], [10.252, 8.343, 5.589], [7.912, 2.169, 7.363], [0.241, 3.894, 8.491], [1.104, 7.082, 11.171], [2.071, 3.981, 16.651], [0.986, 3.529, 7.118], [6.335, 0.138, 7.124], [6.825, 6.64, 11.747], [6.867, 2.327, 11.596], [3.45, 8.221, 8.893], [4.907, 9.695, 5.232], [1.589, 1.71, 10.6], [9.073, 8.654, 8.089], [2.485, 1.806, 12.944], [5.225, 8.122, 14.617], [6.013, 4.286, 10.522], [1.047, 5.674, 10.349], [5.556, 0.999, 13.502], [2.579, 7.784, 11.328], [6.281, 7.514, 10.481], [6.976, 1.411, 12.932], [0.717, 6.863, 12.734], [10.235, 4.992, 9.583], [6.342, 1.71, 7.479], [2.511, 9.424, 8.302], [1.383, 8.343, 5.793], [7.931, 0.177, 12.59], [2.467, 2.821, 7.24], [5.47, 8.047, 7.173], [5.261, 2.635, 6.663], [7.816, 2.37, 13.997], [9.355, 0.16, 6.429], [1.267, 4.969, 6.443], [10.402, 2.577, 6.354], [9.43, 6.233, 8.829], [3.481, 10.419, 5.644], [10.253, 1.352, 8.604], [1.593, 10.093, 9.397], [5.506, 6.676, 9.338], [2.72, 5.62, 6.123], [7.953, 1.886, 15.547], [9.197, 4.356, 10.632], [5.965, 1.937, 9.056], [5.221, 8.584, 11.082], [2.951, 1.373, 11.461], [7.583, 8.795, 5.844], [6.082, 9.27, 6.309], [5.69, 2.731, 10.446], [3.789, 8.76, 11.844], [9.186, 7.729, 9.376], [2.229, 6.995, 5.359], [9.996, 0.03, 10.99], [9.071, 9.065, 6.5], [2.196, 9.582, 5.074], [2.963, 1.722, 15.426], [1.453, 8.596, 7.399], [3.56, 4.339, 5.456], [7.714, 8.094, 9.998], [3.37, 10.364, 7.285], [10.438, 7.974, 10.415], [4.518, 7.212, 8.182], [3.714, 2.834, 6.143], [0.941, 0.85, 16.168], [8.384, 5.746, 13.287], [9.393, 10.027, 12.448], [7.832, 7.214, 13.019], [9.018, 5.879, 20.052], [0.52, 0.7, 9.895], [4.216, 2.223, 10.939], [3.457, 1.497, 5.213], [0.237, 9.793, 21.899], [3.741, 2.019, 22.108], [10.486, 0.173, 13.528], [3.851, 3.116, 18.351], [5.447, 8.582, 20.277], [7.24, 0.547, 23.488], [5.414, 0.626, 19.934], [7.236, 9.793, 21.901], [2.692, 5.722, 14.435], [5.469, 5.848, 20.147], [1.997, 3.546, 20.315], [5.488, 6.954, 23.919], [7.278, 4.739, 19.832], [3.739, 0.546, 23.487], [0.074, 4.126, 16.444], [7.249, 9.952, 19.858], [10.226, 9.688, 16.338], [1.988, 8.384, 22.384], [8.988, 3.138, 22.404], [8.986, 4.512, 23.873], [1.989, 1.697, 23.923], [8.913, 7.206, 18.432], [5.488, 8.384, 22.384], [8.974, 1.958, 18.668], [2.437, 1.902, 17.472], [5.615, 2.034, 18.5], [5.466, 7.206, 18.714], [3.742, 4.548, 19.789], [3.662, 10.0, 19.713], [7.237, 5.804, 23.498], [3.737, 5.804, 23.498], [5.475, 3.341, 20.245], [8.987, 6.953, 23.919], [5.486, 9.758, 23.851], [10.198, 5.56, 17.911], [1.986, 4.512, 23.873], [5.489, 3.136, 22.405], [2.076, 0.619, 19.12], [5.423, 9.483, 15.536], [0.417, 3.072, 14.574], [0.238, 5.803, 23.497], [6.732, 7.871, 14.034], [3.736, 4.544, 21.919], [0.239, 0.547, 23.487], [8.901, 0.683, 20.227], [9.067, 3.362, 20.25], [1.925, 5.957, 19.584], [0.237, 4.545, 21.917], [5.488, 4.512, 23.872], [7.238, 4.546, 21.918], [2.013, 8.705, 20.208], [0.238, 2.022, 22.108], [8.991, 9.756, 23.852], [1.987, 6.953, 23.917], [4.112, 8.428, 13.434], [3.738, 7.268, 22.102], [0.237, 7.267, 22.1], [8.988, 8.383, 22.384], [7.183, 6.113, 18.242], [0.287, 2.995, 18.29], [1.99, 3.136, 22.404], [8.989, 1.696, 23.926], [7.238, 7.267, 22.101], [7.24, 2.022, 22.109], [0.925, 8.596, 15.131], [7.294, 0.652, 18.188], [0.232, 4.572, 19.755], [5.491, 1.696, 23.926], [1.989, 9.759, 23.852], [4.023, 5.821, 18.045], [8.933, 8.573, 20.043], [3.733, 9.792, 21.899], [9.961, 0.23, 18.049], [3.312, 10.285, 11.588], [4.77, 4.015, 15.669], [2.086, 7.405, 18.387], [3.671, 5.292, 16.054], [4.802, 6.936, 15.634], [7.635, 4.544, 11.745], [10.358, 5.758, 15.273], [8.949, 8.43, 12.715], [1.252, 1.514, 14.346], [7.149, 9.714, 16.616], [2.026, 6.813, 16.663], [0.413, 8.363, 18.133], [8.565, 0.333, 15.603], [1.144, 6.817, 14.57], [8.939, 2.786, 16.458], [6.441, 1.713, 16.164], [8.729, 8.36, 16.611], [7.289, 3.231, 18.471], [3.734, 8.458, 18.309], [4.207, 0.772, 17.536], [4.781, 0.978, 15.3], [0.197, 9.931, 19.759], [6.921, 8.616, 18.285]]}, "structure_after_r2SCAN": {"cell_angstrom": [10.5, 10.5, 29.0], "elements": "Si O O O O Si O Si O O O O O O O O Si O O O O Si Si O Si Si Si Si O O O O O O O O O Si O O O Si Si O O O Si O Si Si Si Si O O Si O O O O O O O Si Si O O Si Si O Si O O O O O O O Hf O O O O O O Hf Hf Hf Hf Hf Hf Hf O O Hf Hf Hf Hf Hf Hf Hf Hf Hf Hf O O O O O Hf O O O Hf O O Hf O O O O O O O O O O O O O Hf O O Hf O O O O O Hf O O O O O O O O Nb Nb O Sc O O Nb Sc O O O Nb O O O O O O Sc Sc O", "tags": "000001100110010111111111100010001000000110111110011101001001010011111110221112121112121112222121111112212212211121221112221222122211222211122112111111111111111111111111", "positions_angstrom": [[9.438, 1.567, 7.21], [3.667, 6.087, 7.369], [10.252, 8.343, 5.589], [7.912, 2.169, 7.363], [0.241, 3.894, 8.491], [1.049, 7.029, 11.167], [1.851, 3.753, 16.614], [0.986, 3.529, 7.118], [6.335, 0.138, 7.124], [6.714, 6.605, 11.727], [6.717, 2.304, 11.622], [3.45, 8.221, 8.893], [4.907, 9.695, 5.232], [1.486, 1.647, 10.664], [9.073, 8.654, 8.089], [2.416, 1.717, 12.989], [5.066, 7.914, 14.608], [5.898, 4.24, 10.475], [1.005, 5.628, 10.348], [5.431, 0.834, 13.46], [2.521, 7.72, 11.294], [6.24, 7.515, 10.47], [6.839, 1.296, 12.892], [0.626, 6.793, 12.717], [10.196, 4.971, 9.575], [6.342, 1.71, 7.479], [2.511, 9.424, 8.302], [1.383, 8.343, 5.793], [7.797, 0.1, 12.438], [2.467, 2.821, 7.24], [5.47, 8.047, 7.173], [5.261, 2.635, 6.663], [7.676, 2.176, 14.009], [9.355, 0.16, 6.429], [1.267, 4.969, 6.443], [10.402, 2.577, 6.354], [9.43, 6.233, 8.829], [3.481, 10.419, 5.644], [10.253, 1.352, 8.604], [1.578, 10.078, 9.393], [5.497, 6.656, 9.327], [2.72, 5.62, 6.123], [7.773, 1.647, 15.538], [9.125, 4.336, 10.592], [5.93, 1.891, 9.054], [5.169, 8.58, 11.058], [2.865, 1.307, 11.496], [7.583, 8.795, 5.844], [6.082, 9.27, 6.309], [5.582, 2.683, 10.428], [3.725, 8.689, 11.82], [9.162, 7.72, 9.371], [2.229, 6.995, 5.359], [9.876, -0.055, 10.9], [9.071, 9.065, 6.5], [2.196, 9.582, 5.074], [2.758, 1.486, 15.424], [1.453, 8.596, 7.399], [3.56, 4.339, 5.456], [7.687, 8.07, 9.999], [3.37, 10.364, 7.285], [10.396, 7.951, 10.432], [4.518, 7.212, 8.182], [3.714, 2.834, 6.143], [0.704, 0.666, 16.108], [8.272, 5.654, 13.234], [9.253, 9.927, 12.348], [7.704, 7.123, 13.013], [8.777, 5.607, 20.024], [0.463, 0.647, 9.891], [4.113, 2.149, 10.911], [3.457, 1.497, 5.213], [-0.011, 9.496, 21.869], [3.493, 1.722, 22.077], [10.354, 0.043, 13.422], [3.625, 2.866, 18.316], [5.201, 8.284, 20.245], [6.992, 0.25, 23.458], [5.182, 0.335, 19.887], [6.988, 9.496, 21.871], [2.494, 5.506, 14.392], [5.221, 5.566, 20.095], [1.757, 3.259, 20.284], [5.24, 6.656, 23.889], [7.033, 4.475, 19.805], [3.491, 0.248, 23.456], [-0.138, 3.896, 16.397], [7.019, 9.678, 19.821], [10.044, 9.472, 16.357], [1.74, 8.087, 22.354], [8.741, 2.84, 22.373], [8.738, 4.214, 23.843], [1.741, 1.4, 23.893], [8.685, 6.931, 18.387], [5.24, 8.086, 22.353], [8.753, 1.705, 18.658], [2.226, 1.641, 17.437], [5.382, 1.763, 18.467], [5.227, 6.939, 18.666], [3.492, 4.272, 19.758], [3.435, 9.703, 19.71], [6.989, 5.506, 23.468], [3.49, 5.507, 23.467], [5.224, 3.054, 20.22], [8.739, 6.655, 23.889], [5.239, 9.461, 23.82], [9.976, 5.324, 17.879], [1.738, 4.214, 23.842], [5.241, 2.838, 22.374], [1.884, 0.322, 19.074], [5.211, 9.276, 15.522], [0.213, 2.886, 14.526], [-0.01, 5.506, 23.466], [6.609, 7.699, 14.085], [3.488, 4.246, 21.888], [-0.009, 0.25, 23.457], [8.66, 0.406, 20.214], [8.83, 3.089, 20.228], [1.681, 5.678, 19.555], [-0.011, 4.248, 21.887], [5.24, 4.215, 23.842], [6.99, 4.248, 21.887], [1.784, 8.402, 20.182], [-0.01, 1.725, 22.078], [8.743, 9.459, 23.822], [1.739, 6.656, 23.887], [4.02, 8.26, 13.388], [3.49, 6.97, 22.072], [-0.011, 6.969, 22.07], [8.74, 8.085, 22.354], [6.953, 5.858, 18.219], [0.063, 2.765, 18.261], [1.742, 2.839, 22.373], [8.741, 1.398, 23.895], [6.99, 6.969, 22.071], [6.992, 1.724, 22.079], [0.724, 8.402, 15.122], [7.1, 0.394, 18.165], [-0.004, 4.303, 19.726], [5.243, 1.399, 23.896], [1.741, 9.461, 23.822], [3.745, 5.583, 18.013], [8.697, 8.296, 19.987], [3.485, 9.495, 21.869], [9.795, 0.016, 18.054], [3.231, 10.216, 11.618], [4.535, 3.767, 15.638], [1.861, 7.128, 18.356], [3.441, 5.052, 16.008], [4.609, 6.712, 15.597], [7.534, 4.498, 11.678], [10.156, 5.544, 15.23], [8.793, 8.349, 12.693], [1.076, 1.345, 14.296], [6.944, 9.481, 16.584], [1.794, 6.58, 16.607], [0.213, 8.124, 18.105], [8.388, 0.099, 15.583], [0.952, 6.62, 14.566], [8.727, 2.557, 16.464], [6.258, 1.464, 16.136], [8.532, 8.15, 16.619], [7.049, 2.973, 18.454], [3.49, 8.198, 18.273], [4.009, 0.55, 17.456], [4.592, 0.78, 15.241], [-0.032, 9.652, 19.74], [6.646, 8.372, 18.231]]}, "run_times": ["melt and quench of 2 cells with the learned potential PET-MAD, 64 runs (168 atoms): 2,104 to 5,550 s each on 4 vCPUs (AMD EPYC, Intel Xeon).", "r²SCAN relaxation, 128 runs (168 atoms): 101 to 1,248 s each on 16 vCPUs (AMD EPYC, Intel Xeon).", "HSE06 single point, 4 runs (168 atoms): 422 to 907 s each on 16 vCPUs (AMD EPYC, Intel Xeon)."]}